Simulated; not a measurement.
{"formula": "MnAu3Zn4", "space_group": "C2/m", "property": "Bader charges", "method": {"name": "r²SCAN, with Bader's analysis of the density", "program": "our DFT code", "known_error": "In our tests on over 100 crystals, our DFT code's and VASP's mean charges of an element differed by 0.01 e in the median, and by about 0.3 e at most, in perchlorates, where our DFT code's match a calculation with all the electrons."}, "notes": ["Sites are numbered by element in the order of the structure's list, and are given only where an element's atoms differ by 0.05 e or more.", "A Bader charge is not an oxidation state: in a salt it's usually smaller, and in an alloy it also counts how the atoms share the space.", "Our own script averages the atoms' charges, and gives any maximum of the density on a bond between two like atoms of a non-metal or metalloid to those atoms.", "Electrons between the atoms, as in an electride, count as an atom's unless the density has a maximum there.", "The values leave out spin–orbit coupling.", "The remaining notes are on the crystal's structure and ground state.", "r²SCAN can give a metal moments that are too large, or that the real one lacks, and can choose the wrong order."], "values": {"mean_charges_e": {"Mn": 0.64, "Au": -0.58, "Zn": 0.27}, "charges_of_unlike_sites_e": {"Au1": -0.87, "Au2": -0.43, "Zn1": 0.35, "Zn2": 0.2}, "mean_basin_volumes_Å3": {"Mn": 12.7, "Au": 19.5, "Zn": 13.4}}, "structure": {"cell": {"a": 18.041, "b": 2.945, "c": 4.881, "beta": 105.67}, "sites": [["Mn", "2a", 0, 0, 0], ["Au", "2d", 0, 0.5, 0.5], ["Au", "4i", 0.2549, 0, 0.2539], ["Zn", "4i", 0.1237, 0, 0.4518], ["Zn", "4i", 0.3751, 0, 0.0265]], "relaxed_in": "r²SCAN", "starting_structure": "a calculated one from the Alexandria database"}, "ground_state": {"method": "r²SCAN", "program": "our DFT code", "energy_above_hull_meV_per_atom": 76, "magnetic_order": "antiferromagnetic"}, "run_times": {"this_property": ["Our DFT code, r²SCAN single point with Bader charges (16 atoms, 400 k-points, spin-polarised): 3.6 min on 16 vCPUs (Intel Xeon)."]}}